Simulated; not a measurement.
{"formula": "TiZn5", "space_group": "Cmmm", "property": "relaxed structure and formation energy", "method": {"name": "r²SCAN", "program": "dft", "known_error": "On alloys and other crystals with few anions or none in our tests, it missed measured formation enthalpies by 0.05 eV per atom and volumes by 1.5% on average. Its competing phases and elements may have used one too. Put on one zero, their energies agreed within 0.13 meV per atom in nine of ten, but about one magnetic run in fifty ended in another state."}, "notes": ["A learned potential took the relaxation's first steps, and DFT finished it. No distortion of lower symmetry was looked for, except any that an order of spins or orbitals brings, so the crystal may be unstable against one.", "The hull is built from a list of measured and predicted phases of these elements, in the same method. Most of those were relaxed by a learned potential and then loosely by DFT, which in a few left the potential's cell as it was.", "In our tests the cohesive energies of 22 transition metals missed by 0.4 eV per atom on average, and a compound carries its elements' errors in proportion.", "The states at the Fermi level are averaged over about 0.1 eV.", "A label such as Zn1 counts that element's sites, in the structure's order.", "The formation energy is relative to ω-Ti (lower in r²SCAN than its usual form) and hcp Zn.", "Our list of phases has no other structure of this formula, so none was compared."], "caution": "Some of these results are doubtful; see the notes after them.", "structure": {"cell": {"a": 3.903, "b": 11.154, "c": 3.98}, "sites": [["Ti", "2a", 0, 0, 0], ["Zn", "2c", 0.5, 0, 0.5], ["Zn", "4i", 0, 0.325, 0], ["Zn", "4j", 0, 0.1627, 0.5]], "relaxed_in": "r²SCAN", "before_relaxation": {"source": "a calculated one from the Alexandria database", "space_group": "Cmmm", "cell": {"a": 3.967, "b": 11.284, "c": 4.026}, "sites": [["Ti", "2a", 0, 0, 0], ["Zn", "2c", 0.5, 0, 0.5], ["Zn", "4i", 0, 0.3258, 0], ["Zn", "4j", 0, 0.162, 0.5]]}}, "values": {"formation_energy_eV_per_atom": -0.144, "energy_above_hull_meV_per_atom": 16, "cohesive_energy_eV_per_atom": 2.15, "band_gap_eV": 0.0, "states_at_fermi_level_per_eV_per_atom": 0.38, "unenhanced_sommerfeld_coefficient_mJ_per_K2_per_mol_of_atoms": 0.9, "density_g_per_cm3": 7.18, "volume_Å3_per_atom": 14.44, "magnetic_order": "antiferromagnetic", "kind_of_order_is_decided_in_this_method": true, "net_moment_μB_per_formula_unit": 0.0, "dimensions_of_bonding": 3, "is_polar": false, "nearest_neighbours_Å": {"Zn–Zn": 2.57, "Ti–Zn": 2.69}, "neighbours": {"Ti": "12 Zn (4 at 2.69, 4 at 2.76 and 4 at 2.79 Å) [cuboctahedron]", "Zn1": "8 Zn (4 at 2.66 and 4 at 2.79 Å) and 4 Ti at 2.79 Å [cuboctahedron]", "Zn2": "10 Zn (2 at 2.57, 2 at 2.69 and 6 at 2.79 Å) and 2 Ti at 2.76 Å [cuboctahedron]", "Zn3": "10 Zn at 2.66 to 2.79 Å and 2 Ti at 2.69 Å [cuboctahedron]"}, "shortest_distances_of_other_pairs_Å": {"Ti–Ti": 3.9}, "lowest_mixture_of_other_formulas": [{"formula": "Ti5Zn39", "space_group": "C2/m", "share_of_atoms": 0.759, "formation_energy_eV_per_atom": -0.119, "structure_is_by_analogy": true}, {"formula": "TiZn2", "space_group": "P6_3/mmc", "share_of_atoms": 0.241, "formation_energy_eV_per_atom": -0.29, "structure_is_from": "the Materials Project"}], "energy_above_that_mixture_meV_per_atom": 16}, "notes_on_the_results": {"notes": ["The relaxed crystal is itself among the listed phases, one from Alexandria.", "Only some starts reach its moments, and DFT often gives such a metal moments that the real one lacks, so this one's may not be real."]}, "run_times": {"relaxation_and_ground_state": ["The learned potential PET-MAD, first guess at the structure, which DFT may not use (6 atoms): 19 s on 4 vCPUs (AMD EPYC).", "r²SCAN single point, 14 runs: from 7 s (6 atoms, 400 k-points, light settings) to 18 s (6 atoms, 972 k-points) on 4 vCPUs (AMD EPYC), summing to 2.7 min.", "r²SCAN single point, 4 runs (12 atoms, spin-polarised): from 9 s (320 k-points, light settings) to 12 s (200 k-points, light settings) on 16 vCPUs (AMD EPYC), summing to 42 s.", "r²SCAN relaxation, 6 runs (6 atoms): from 5 s (1,080 k-points, 4 steps) to 19 s (480 k-points, spin-polarised, 6 steps) on 16 vCPUs (AMD EPYC), summing to 69 s.", "r²SCAN single point with band energies (12 atoms, 540 k-points, bands at 192 k-points, spin-polarised): 24 s on 16 vCPUs (AMD EPYC).", "Together these used 48 vCPU-minutes."]}}